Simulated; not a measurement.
{"formula": "PbFeCl5", "space_group": "C2/c", "property": "band gap", "method": {"name": "HSE06, without phonons or spin–orbit coupling, but for the values that name the coupling", "program": "dft", "known_error": "In our tests on 44 magnetic insulators of 3d metals, HSE06 missed the measured gap, mostly an edge of absorption, by 0.7 eV on average, and was usually too wide."}, "notes": ["HSE06's band edges were sought on its k-mesh, at points where the ground state's bands lie at or near their edges, and where its own levels pointed to a narrower gap. So a place that symmetry doesn't fix is usually taken from those bands, and is only rough.", "That is with the moments along c, and is only an estimate, since a magnet's band edges may be other states in the two methods.", "Coordinates of k are in the reciprocal axes of the conventional cell.", "The remaining notes are on the crystal's structure and ground state.", "r²SCAN+U+rVV10 can choose the wrong magnetic order, or give one to a crystal that really has none."], "structure": {"cell": {"a": 10.46, "b": 9.281, "c": 10.541, "beta": 119.45}, "sites": [["Pb", "4a", 0, 0, 0], ["Fe", "4e", 0, 0.4323, 0.25], ["Cl", "4e", 0, 0.9125, 0.25], ["Cl", "8f", 0.0395, 0.3038, 0.4432], ["Cl", "8f", 0.1912, 0.4241, 0.8188]], "relaxed_in": "r²SCAN+U+rVV10 (U = 2.5 eV on Fe)", "starting_structure": "a calculated one from the Alexandria database"}, "values": {"band_gap_eV": 1.93, "gap_type": "indirect, but nearly direct", "valence_top_at": "near k = (0, 0.46, 0)", "conduction_bottom_at": "zone-boundary point k = (0, 0, 0.5)", "least_direct_gap_eV": 1.96, "least_direct_gap_at": "near k = (0, 0.37, 0)", "band_gap_with_spin_orbit_eV": 1.89, "sizes_of_the_largest_moments_within_atomic_spheres_μB": {"Fe": 3.94, "Cl": 0.14}}, "ground_state": {"method": "r²SCAN+U+rVV10", "program": "dft", "energy_above_hull_meV_per_atom": 111, "band_gap_eV": 1.34, "band_gap_with_spin_orbit_eV": 1.3, "magnetic_order": "antiferromagnetic"}, "notes_on_the_results": {"notes": ["The gap with spin–orbit coupling is HSE06's, less the 0.04 eV that the coupling takes from the gap in r²SCAN+U+rVV10 on this structure."]}, "run_times": {"this_property": ["HSE06 single point with band energies (14 atoms, 18 k-points, bands at 6 k-points, spin-polarised): 1.8 min on 16 vCPUs (Intel Xeon)."]}}